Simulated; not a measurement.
{"step": "CH3NCH2* + O* → CH3NCH* + OH*", "face": "Mo(321)", "about": "Part of a network of reactions for the thermal atomic layer deposition of Mo on itself. The slab was cut from the crystal at rev-vdW-DF2's lattice (a = 3.149 Å), and is 8.2 Å thick, with its lowest 45% of atoms held. It has narrow (110) terraces, between close-packed steps. In rev-vdW-DF2's tests of this slab with Cl, CO and an adatom, a finer k-mesh than the energies' moved an energy of adsorption by up to 0.02 eV (0.9%), a wider cell (where the site was the same) by 0.010 eV (0.5%), and more held layers by 0.007 eV (0.4%), where the percentages are of those energies' mean size.", "method": "Plane-wave PAW DFT in our DFT code. rev-vdW-DF2 made the structures and vibrations, from starts that learned potentials proposed, and r²SCAN+rVV10, optB88-vdW and RPBE are single points on those structures. optB88-vdW is close kin to rev-vdW-DF2, so their agreement shows little, and RPBE has no dispersion, so it binds large fragments too weakly. A star marks what is adsorbed. Each fragment is alone in its cell on a clean face, where a film that grows is crowded and rough. Energies are electronic, with no zero-point energy unless they say so. The slab is Mo66, with its lowest 30 atoms held, in a cell of 1.11 nm² by 25 Å, with a dipole correction. Its k-mesh is 2×2 shifted for structures and 3×3 for energies, which are extrapolated from a Gaussian smearing of 0.2 eV. Each energy had a search for lower electronic states. rev-vdW-DF2's also tested for a magnet, and the other methods have spin only where it found one. Wavenumbers are with the slab held still, so by the reduced mass the stretch of a bond to one of its atoms is too low, by up to about half where that atom is much the lighter. Reactants and products are each at their lowest found, and apart, from runs that aren't among those timed here. Atoms count as bonded within 1.22 times the sum of their covalent radii plus 0.1 Å, and hollows of different stacking aren't told apart.", "search": "The learned potential PET-MAD began 18 scans and 40 guesses with the bonds half made, and refined the lowest, which it also tried at 24 other places. Another learned potential climbed from 32 copies of the lowest tops. DFT tried 2 of the lowest paths, and a lower one may exist. Moves between sites and conformers are taken to be faster than the step. One calculator jumped between all these structures, which is the likely cause of any warning on its trajectory's energy.", "known_errors": ["Against 15 barriers of small molecules on Ru, Rh, Ir and NiAl, derived from measurements (three are those of functionals that match molecular beams, one of them RPBE), the mean absolute error was 0.41 eV (46% of the mean size) in rev-vdW-DF2, 0.50 (55%) in r²SCAN+rVV10, 0.35 (39%) in optB88-vdW and 0.16 (18%) in RPBE. On average rev-vdW-DF2 put the 7 from the gas 0.56 eV (77%) too low, the 5 splittings on the surface 0.29 eV (31%) too low and the 3 recombinations 0.28 eV (22%) too high. In rev-vdW-DF2, 29 differences between them of over 0.2 eV (0.87 on average) were 58% off, and 86% had the right sign. So rev-vdW-DF2 missed our pass mark (0.2 eV and 25%, with differences under 50% off and 85% right in sign). RPBE met it. Trends between faces are barely tested. No measured case had a halogen, a precursor or a large ligand, or was on Mo or a silicide.", "A random 162 steps were searched again on PET-MAD alone, about three times as hard and from another seed. In rev-vdW-DF2 its top was over 0.1 eV lower (about 14% of a typical barrier) in 24, and that much higher in 11. Only 10 of the lower ones were converged saddles that lead to the products, and those were at most 0.5 eV lower.", "As a test of the program alone, VASP made r²SCAN+rVV10 single points on the same structures for 1099 steps of smaller fragments without spin. Its barriers differed from our DFT code's by a mean 0.004 eV (0.6% of their mean size), and by at most 0.03."], "outcome": "The top is a saddle that was converged on DFT's forces, with a negative curvature along its mode. DFT relaxations from its two sides gave the structures before and after it. Those could stop at 0.05 eV/Å, so either may be a shelf and no true minimum.", "top_above_the_reactants_eV": {"rev-vdW-DF2": 1.33, "r²SCAN+rVV10": 1.43, "optB88-vdW": 1.4, "RPBE": 1.62, "range": "0.29 eV, 20% of their mean size (0.10 eV without RPBE)"}, "reaction_energy_eV": {"rev-vdW-DF2": 0.31, "r²SCAN+rVV10": 0.28, "optB88-vdW": 0.32, "RPBE": 0.25, "range": "0.07 eV, 24% of their mean size (0.04 eV without RPBE)", "signs": "agree"}, "rates": {"about": "By transition-state theory, at kT/h over the highest in free energy of the top and the two sides, with no tunnelling, diffusion or count of equivalent paths. Where two fragments meet, a constant is per site, and is to be multiplied by both coverages. The adsorbate's atoms vibrate harmonically on a rigid slab, with imaginary modes and those under 50 cm⁻¹ raised to that, which understates the entropy of what is loosely bound.", "°C": [200, 300, 400], "forward": {"rev-vdW-DF2_zero_point_change_to_the_top_eV": -0.13, "rev-vdW-DF2_prefactor_over_the_top_at_300_°C_per_s": "3.5e+12", "log10_rate_constant_per_s": {"rev-vdW-DF2": [-0.3, 2.0, 3.6], "r²SCAN+rVV10": [-1.4, 1.1, 2.8], "optB88-vdW": [-1.0, 1.4, 3.1], "RPBE": [-3.4, -0.6, 1.4], "range": [3.1, 2.6, 2.2], "range_without_RPBE": [1.1, 0.9, 0.8]}}, "backward": {"rev-vdW-DF2_zero_point_change_to_the_top_eV": -0.13, "rev-vdW-DF2_prefactor_over_the_top_at_300_°C_per_s": "1.0e+12", "log10_rate_constant_per_s": {"rev-vdW-DF2": [2.5, 4.2, 5.3], "r²SCAN+rVV10": [1.1, 3.0, 4.3], "optB88-vdW": [2.0, 3.7, 5.0], "RPBE": [-1.2, 1.1, 2.7], "range": [3.7, 3.1, 2.6], "range_without_RPBE": [1.4, 1.2, 1.0]}}}, "in_rev-vdW-DF2": {"apart": {"CH3NCH2*": "C to 3 Mo; H to 1 Mo; N to 2 Mo", "O*": "O to 3 Mo", "CH3NCH*": "C to 3 Mo; N to 3 Mo", "OH*": "O to 2 Mo"}, "along_the_path": {"before": {"eV_against_the_top_on_the_structures_mesh": -0.69, "parting_C1–H2_Å": 1.16, "forming_H2–O9_Å": 2.26, "bonded": "C to 3 Mo; H to 1 Mo; N to 2 Mo; O to 2 Mo"}, "top": {"eV_against_the_top_on_the_structures_mesh": 0.0, "parting_C1–H2_Å": 1.39, "forming_H2–O9_Å": 1.26, "bonded": "C to 3 Mo; N to 2 Mo; O to 2 Mo"}, "after": {"eV_against_the_top_on_the_structures_mesh": -0.7, "parting_C1–H2_Å": 2.86, "forming_H2–O9_Å": 0.97, "bonded": "C to 3 Mo; N to 2 Mo; O to 2 Mo"}}, "at_the_top": {"bonds_to_the_slab_Å": {"C1–Mo(s)": [2.26, 2.33, 2.46], "N4–Mo(s)": [2.07, 2.25], "O9–Mo(s)": [2.0, 2.06]}, "own_bonds_Å": {"C1–H2": 1.39, "C1–H3": 1.11, "C1–N4": 1.46, "N4–C5": 1.47, "C5–H6": 1.1, "C5–H7": 1.1, "C5–H8": 1.1}, "bader_charge_e": -1.81, "bader_charges_e": {"C1": -0.41, "H2": 0.39, "H3": 0.03, "N4": -1.09, "C5": 0.31, "H6": 0.02, "H7": 0.01, "H8": 0.01, "O9": -1.08}, "work_function_eV": {"clean": 4.45, "with_it": 4.3}, "d_band_centre_of_the_bonded_atoms_when_clean_eV": -0.2, "largest_move_of_a_slab_atom_Å": 0.14, "wavenumbers_cm-1": "1435i 148 159 213 244 282 321 343 414 490 542 580 629 823 1042 1083 1097 1157 1188 1236 1381 1413 1430 2821 2894 2957 2989", "structure_Å": "C1 0.00 0.00 0.56; H2 -1.06 -0.76 1.02; H3 -0.01 0.64 1.47; N4 1.02 -1.05 0.60; C5 1.51 -1.45 1.92; H6 0.70 -1.96 2.49; H7 2.35 -2.15 1.80; H8 1.85 -0.57 2.49; O9 -1.80 -1.70 1.44; Mo(s) -1.06 -0.29 -1.42; Mo(s) -0.04 2.11 -0.70; Mo(s) 1.95 0.29 -0.68; Mo(s) 0.97 -2.21 -1.33; Mo(s) -3.16 -1.13 0.09; Mo(s) -1.09 -3.08 0.08"}}, "run_times": ["a search for a fragment's poses with the learned potential PET-MAD (74 atoms): 252 s on 16 vCPUs (AMD EPYC).", "a search for a step's saddles with the learned potential PET-MAD (75 atoms): 1,198 s on 16 vCPUs (AMD EPYC).", "rev-vdW-DF2 search for a saddle and its ends in our DFT code, with the learned potential PET-MAD choosing the steps (75 atoms): 787 s on 16 vCPUs (Intel Xeon).", "rev-vdW-DF2 relaxation of a slab in our DFT code (66 atoms): 29 s on 16 vCPUs (AMD EPYC).", "rev-vdW-DF2 single point on a slab in our DFT code, with a search for lower electronic states, 3 runs (66 to 75 atoms): 16 to 300 s each on 16 vCPUs (AMD EPYC).", "r²SCAN+rVV10 single point on a slab in our DFT code, with a search for lower electronic states, 2 runs (66 to 75 atoms): 117 to 244 s each on 16 vCPUs (AMD EPYC, Intel Xeon).", "optB88-vdW single point on a slab in our DFT code, with a search for lower electronic states, 2 runs (66 to 75 atoms): 36 to 162 s each on 16 vCPUs (AMD EPYC, Intel Xeon).", "RPBE single point on a slab in our DFT code, with a search for lower electronic states, 2 runs (66 to 75 atoms): 34 to 137 s each on 16 vCPUs (AMD EPYC, Intel Xeon).", "searches for saddles and their ends with a learned potential, and not DFT (75 atoms): 27 s on one shared H100.", "rev-vdW-DF2 force constants of an adsorbate by finite differences in our DFT code, 2 runs (75 atoms): 1,146 to 2,148 s each on 16 vCPUs (Intel Xeon)."]}